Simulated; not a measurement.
{"material": "amorphous SiO₂/largely crystalline HfO₂ with an oxide layer of 75% Sr and 25% Eu", "family": "dipole layers between amorphous silica and largely crystalline hafnia", "design": {"dopant": "Eu", "codopant": "Sr", "share": 75}, "added_cations_1e14_per_cm2": {"Eu": 1.81, "Sr": 5.44}, "method": "Learned potentials made this structure. NEP89 quenched the two films, and PET-MAD relaxed them, and then, with every mass set to 25 u, melted the middle of the stack at 5000 K, held it at 3200 K for 4.5 ps, cooled it to 1400 K in 9 ps and then to 100 K, and relaxed it. r²SCAN in VASP at 420 eV (PAW, Γ point, dipole correction) then relaxed it for up to 12 steps, towards 0.12 eV/Å. Atoms tagged 0 stayed where the potentials put them, and those tagged 2 moved as one body. A threshold shift is the vacuum step of a blank, which is the same stack with a layer of HfO₂, less this stack's. The learned potential is poor for open 4f shells, so it melted Y in place of Eu, and only the DFT relaxation tells the two apart. There Eu is trivalent, with its 4f electrons held in the core, so their levels are left out of the gap. Our DFT code has no PAW file of Eu, Gd or Yb with 4f in the core, so VASP calculated these cells. The undoped ones are our DFT code's.", "check_against_measurements": "This method missed its check: for six elements, differences between mean shifts were 0.32 V off, where 0.25 was allowed and predicting no change gives 0.44. That supports a large change's direction, and not its size. The other quantities are unchecked. No measured shift was compared for Eu. Measured with Sr alone, in other stacks: the most negative of five caps of unknown dose (Kirsch et al., Applied Physics Letters, 2008), whose shifts were 0.25 to 0.6 V in size (Sivasubramani et al., VLSI Symposium 2007).", "limits": "There is no silicon channel, gate metal or fixed charge, and the layer was put at the interface by hand. The potentials have no explicit long-range electrostatics. PET-MAD's energies favour large dipoles more than r²SCAN's do, so it probably exaggerates differences between layers. The slab's free faces can set its gap. The melt's height is fixed by an assumed volume for each oxide, which the added thickness mostly repeats.", "note": "This is one small glass. Its step scatters from glass to glass by 0.6 to 1.2 V, depending on the layer, so only the mean of many is a prediction. A state's shares are of its weight inside VASP's PAW spheres, and another division would give other shares.", "zero_of_the_shifts": "The blank only adds HfO₂ to HfO₂, which should shift nothing, yet its vacuum step lies 0.26 ± 0.05 V from that of the stack with no layer, for an unknown cause. So the zero of these shifts is unsure by about that much, and those from the blank were mostly more negative than the measured ones.", "threshold_shift_of_all_cells_V": {"mean": -1.008, "standard_error": 0.083, "cells": 128, "mean_from_the_stack_with_no_layer": -0.743}, "r2SCAN": {"vacuum_step_hafnia_less_silica_eV": -0.581, "slab_gap_eV": 3.962, "highest_filled_state_shares": {"O": 0.96, "Si": 0.0, "Hf": 0.01, "Sr": 0.02, "Eu": 0.01}, "lowest_empty_state_shares": {"O": 0.18, "Si": 0.0, "Hf": 0.8, "Sr": 0.0, "Eu": 0.02}, "threshold_shift_V": -0.435, "largest_force_left_eV_per_angstrom": 0.112, "dopants": {"Eu": {"effective_coordination_number": 5.28, "oxygen_bond_angstrom": 2.297, "share_of_its_oxygens_on_Si": 0.2, "share_of_its_oxygens_on_Hf": 0.8}, "Sr": {"effective_coordination_number": 5.5, "oxygen_bond_angstrom": 2.51, "share_of_its_oxygens_on_Si": 0.56, "share_of_its_oxygens_on_Hf": 0.44}}, "Si_O_Si_bridges": 44, "oxygens_on_one_Si": 9, "O_O_bonds": 0}, "structure_from_the_learned_potentials": {"cell_angstrom": [10.5, 10.5, 29.0], "elements": "O Si O O O Si Si Si Si O O Si O O O O Si O O O O O O Si O Si O O O O O Si O O O O Si O O Si O O Si O Si Si O O O Si Si Si Si O Si Si O Si O O O Si Si O O O O O O O O O O Hf O O O Hf Hf Hf O O O Hf O O O O Hf Hf Hf Hf O Hf Hf O O O O O Hf Hf O O O Hf Hf Hf O O O O O O O Hf O O O O O O O Hf O O Hf Hf Hf O O Hf O O O O Hf O O O O O O Hf Sr Eu O Sr O Eu Sr O O Sr O Sr O O O O Sr", "tags": "10011101111111000001100011010111011110101011100001010001110100000111000122221112212121111111212211222121222122221112111221121212211122112211221211111111111111111", "positions_angstrom": [[3.526, 8.118, 10.855], [4.524, 10.298, 5.725], [1.972, 4.996, 6.271], [3.352, 0.17, 9.626], [4.441, 3.876, 10.547], [3.683, 3.389, 11.933], [3.104, 3.962, 6.841], [9.876, 7.016, 12.103], [4.983, 7.663, 10.36], [1.233, 8.308, 10.071], [8.437, 7.27, 12.747], [1.936, 8.414, 11.621], [2.887, 1.978, 11.586], [7.155, 2.393, 13.069], [4.598, 0.019, 7.363], [3.506, 0.895, 5.062], [0.924, 6.164, 6.736], [7.426, 4.479, 6.118], [9.435, 8.549, 8.435], [2.343, 7.087, 12.538], [0.258, 8.392, 12.333], [1.912, 10.171, 6.666], [0.801, 6.593, 8.305], [9.848, 1.529, 6.069], [0.213, 5.762, 12.725], [8.577, 2.908, 12.573], [3.828, 8.836, 5.501], [0.839, 3.164, 15.65], [4.62, 3.964, 6.174], [9.319, 2.318, 9.431], [4.77, 6.255, 9.508], [10.46, 7.65, 9.296], [3.237, 8.404, 8.019], [8.607, 3.94, 11.28], [6.229, 6.137, 13.759], [2.482, 4.492, 12.195], [2.38, 0.635, 10.822], [7.57, 10.186, 7.318], [9.427, 3.435, 13.86], [2.565, 8.672, 6.545], [0.876, 0.866, 10.288], [9.697, 3.078, 6.476], [9.825, 3.695, 15.467], [6.178, 7.321, 11.345], [6.742, 7.338, 12.893], [2.15, 1.126, 5.944], [9.974, 0.565, 7.382], [9.91, 5.659, 6.352], [6.497, 2.114, 6.705], [4.782, 4.682, 9.182], [7.138, 0.727, 6.134], [9.794, 1.174, 10.41], [8.919, 4.444, 6.824], [8.658, 4.427, 8.442], [4.135, 9.626, 8.648], [9.427, 3.898, 9.807], [5.398, 8.889, 9.348], [1.799, 5.68, 13.156], [6.092, 4.233, 8.32], [2.248, 10.002, 12.013], [2.488, 2.455, 6.84], [8.942, 10.105, 8.2], [6.124, 3.7, 6.777], [1.508, 7.546, 6.062], [8.492, 1.073, 5.29], [0.43, 4.306, 9.935], [8.9, 10.446, 9.814], [9.696, 6.826, 10.465], [3.309, 4.565, 8.306], [6.03, 0.002, 5.189], [0.724, 1.404, 5.212], [4.53, 3.206, 13.237], [3.602, 2.709, 22.12], [5.352, 3.826, 22.402], [0.105, 5.236, 21.92], [5.345, 5.196, 23.871], [1.829, 9.204, 20.324], [7.07, 10.422, 19.665], [7.409, 5.69, 19.671], [7.105, 1.243, 23.511], [7.103, 10.486, 21.929], [10.499, 3.808, 18.363], [1.851, 10.446, 23.883], [5.411, 3.068, 18.31], [7.099, 7.96, 22.112], [5.324, 9.512, 20.24], [1.72, 6.473, 19.944], [10.141, 0.485, 14.992], [1.958, 7.958, 18.615], [3.43, 0.092, 19.736], [0.235, 5.086, 19.872], [8.724, 2.901, 18.439], [3.59, 5.236, 21.92], [5.696, 2.123, 14.566], [8.856, 3.824, 22.405], [8.849, 5.199, 23.872], [1.619, 1.029, 19.427], [5.216, 3.969, 20.193], [8.857, 10.447, 23.881], [5.352, 10.447, 23.885], [5.35, 9.077, 22.412], [3.635, 5.326, 19.842], [3.599, 10.485, 21.928], [2.012, 3.992, 20.276], [0.104, 2.709, 22.122], [3.596, 6.488, 23.505], [1.853, 3.827, 22.408], [0.064, 10.289, 19.692], [0.104, 10.487, 21.924], [0.098, 7.961, 22.115], [5.356, 2.389, 23.931], [1.845, 7.64, 23.935], [8.821, 4.018, 20.296], [5.588, 6.578, 19.924], [4.207, 1.541, 18.648], [3.604, 1.24, 23.511], [4.178, 0.923, 14.79], [9.325, 6.422, 19.326], [5.022, 7.234, 16.422], [1.855, 2.389, 23.939], [5.35, 7.637, 23.933], [9.301, 0.882, 18.399], [7.095, 0.706, 15.295], [7.097, 6.49, 23.501], [6.965, 1.839, 19.093], [7.095, 5.235, 21.916], [5.465, 7.876, 18.31], [8.85, 9.077, 22.408], [0.104, 1.238, 23.512], [0.192, 8.955, 18.243], [3.649, 6.814, 18.464], [8.77, 0.286, 16.308], [7.106, 2.71, 22.118], [8.846, 7.639, 23.932], [6.593, 9.605, 17.943], [8.697, 8.839, 15.99], [1.848, 9.077, 22.408], [3.598, 7.96, 22.121], [3.745, 4.32, 17.981], [7.187, 4.285, 18.233], [1.849, 5.197, 23.882], [8.854, 2.39, 23.938], [8.744, 9.47, 20.291], [0.098, 6.491, 23.505], [1.716, 1.455, 14.137], [3.23, 5.929, 16.417], [1.331, 6.861, 17.06], [6.863, 5.438, 15.857], [6.529, 8.834, 13.434], [9.533, 7.216, 17.131], [5.429, 9.43, 15.404], [8.822, 2.699, 16.416], [5.614, 3.238, 16.23], [2.154, 5.73, 10.108], [2.257, 5.449, 14.624], [8.71, 9.83, 13.311], [3.504, 9.296, 18.22], [9.42, 1.511, 11.976], [9.369, 5.214, 15.911], [7.248, 6.909, 17.985], [1.971, 2.649, 17.774]]}, "structure_after_r2SCAN": {"cell_angstrom": [10.5, 10.5, 29.0], "elements": "O Si O O O Si Si Si Si O O Si O O O O Si O O O O O O Si O Si O O O O O Si O O O O Si O O Si O O Si O Si Si O O O Si Si Si Si O Si Si O Si O O O Si Si O O O O O O O O O O Hf O O O Hf Hf Hf O O O Hf O O O O Hf Hf Hf Hf O Hf Hf O O O O O Hf Hf O O O Hf Hf Hf O O O O O O O Hf O O O O O O O Hf O O Hf Hf Hf O O Hf O O O O Hf O O O O O O Hf Sr Eu O Sr O Eu Sr O O Sr O Sr O O O O Sr", "tags": "10011101111111000001100011010111011110101011100001010001110100000111000122221112212121111111212211222121222122221112111221121212211122112211221211111111111111111", "positions_angstrom": [[3.55, 8.151, 10.844], [4.524, 10.298, 5.725], [1.972, 4.996, 6.271], [3.332, 0.168, 9.605], [4.449, 3.882, 10.551], [3.677, 3.36, 11.921], [3.104, 3.962, 6.841], [9.878, 6.987, 12.074], [5.0, 7.671, 10.348], [1.241, 8.316, 10.052], [8.452, 7.245, 12.727], [1.945, 8.393, 11.595], [2.905, 1.947, 11.549], [7.16, 2.546, 13.062], [4.598, 0.019, 7.363], [3.506, 0.895, 5.062], [0.924, 6.164, 6.736], [7.426, 4.479, 6.118], [9.435, 8.549, 8.435], [2.341, 7.012, 12.434], [0.282, 8.35, 12.318], [1.912, 10.171, 6.666], [0.801, 6.593, 8.305], [9.848, 1.529, 6.069], [0.195, 5.72, 12.681], [8.616, 2.951, 12.56], [3.828, 8.836, 5.501], [0.912, 3.181, 15.645], [4.62, 3.964, 6.174], [9.34, 2.322, 9.412], [4.765, 6.264, 9.494], [10.467, 7.653, 9.284], [3.237, 8.404, 8.019], [8.677, 3.972, 11.259], [6.216, 6.242, 13.797], [2.448, 4.428, 12.161], [2.365, 0.61, 10.815], [7.57, 10.186, 7.318], [9.515, 3.424, 13.83], [2.565, 8.672, 6.545], [0.855, 0.844, 10.304], [9.697, 3.078, 6.476], [9.892, 3.704, 15.438], [6.188, 7.301, 11.329], [6.769, 7.382, 12.867], [2.15, 1.126, 5.944], [9.974, 0.565, 7.382], [9.91, 5.659, 6.352], [6.497, 2.114, 6.705], [4.787, 4.689, 9.183], [7.138, 0.727, 6.134], [9.777, 1.177, 10.406], [8.919, 4.444, 6.824], [8.658, 4.427, 8.442], [4.135, 9.626, 8.648], [9.466, 3.902, 9.782], [5.412, 8.896, 9.332], [1.776, 5.63, 13.099], [6.092, 4.233, 8.32], [2.246, 9.98, 12.005], [2.488, 2.455, 6.84], [8.942, 10.105, 8.2], [6.124, 3.7, 6.777], [1.508, 7.546, 6.062], [8.492, 1.073, 5.29], [0.479, 4.292, 9.858], [8.882, 10.455, 9.805], [9.706, 6.814, 10.441], [3.309, 4.565, 8.306], [6.03, 0.002, 5.189], [0.724, 1.404, 5.212], [4.486, 3.144, 13.249], [3.588, 2.683, 22.066], [5.338, 3.8, 22.347], [0.091, 5.21, 21.865], [5.331, 5.17, 23.816], [1.827, 9.166, 20.281], [7.047, 10.4, 19.64], [7.384, 5.649, 19.652], [7.091, 1.217, 23.456], [7.089, 10.46, 21.874], [10.48, 3.865, 18.304], [1.837, 10.42, 23.828], [5.43, 3.03, 18.297], [7.085, 7.934, 22.057], [5.312, 9.46, 20.206], [1.701, 6.444, 19.873], [10.284, 0.495, 14.98], [1.971, 7.944, 18.573], [3.427, 0.054, 19.712], [0.219, 5.096, 19.838], [8.741, 2.907, 18.406], [3.576, 5.21, 21.865], [5.761, 2.114, 14.56], [8.842, 3.798, 22.35], [8.835, 5.173, 23.817], [1.641, 0.996, 19.443], [5.226, 3.933, 20.159], [8.843, 10.421, 23.826], [5.338, 10.421, 23.83], [5.336, 9.051, 22.357], [3.632, 5.298, 19.809], [3.585, 10.459, 21.873], [1.99, 3.978, 20.231], [0.09, 2.683, 22.067], [3.582, 6.462, 23.45], [1.839, 3.801, 22.353], [0.075, 10.274, 19.66], [0.09, 10.461, 21.869], [0.084, 7.935, 22.06], [5.342, 2.363, 23.876], [1.831, 7.614, 23.88], [8.818, 3.972, 20.251], [5.576, 6.528, 19.917], [4.238, 1.513, 18.672], [3.59, 1.214, 23.456], [4.31, 0.86, 14.805], [9.279, 6.416, 19.363], [5.048, 7.245, 16.431], [1.841, 2.363, 23.884], [5.336, 7.611, 23.878], [9.413, 0.93, 18.346], [7.228, 0.779, 15.238], [7.083, 6.464, 23.446], [7.0, 1.794, 19.007], [7.081, 5.209, 21.861], [5.46, 7.849, 18.328], [8.836, 9.051, 22.353], [0.09, 1.212, 23.457], [0.212, 8.958, 18.21], [3.656, 6.803, 18.469], [8.894, 0.376, 16.269], [7.092, 2.684, 22.063], [8.832, 7.613, 23.877], [6.59, 9.559, 17.947], [8.689, 8.934, 15.938], [1.834, 9.051, 22.354], [3.584, 7.934, 22.066], [3.772, 4.285, 17.981], [7.189, 4.252, 18.201], [1.835, 5.171, 23.827], [8.84, 2.364, 23.883], [8.739, 9.491, 20.232], [0.084, 6.465, 23.45], [1.91, 1.452, 14.192], [3.27, 5.888, 16.368], [1.358, 6.878, 17.006], [6.885, 5.407, 15.852], [6.616, 8.908, 13.338], [9.52, 7.249, 17.1], [5.646, 9.396, 15.421], [8.881, 2.708, 16.378], [5.625, 3.215, 16.215], [2.179, 5.746, 10.097], [2.216, 5.437, 14.568], [8.83, 9.816, 13.328], [3.498, 9.282, 18.188], [9.374, 1.52, 11.958], [9.405, 5.218, 15.854], [7.224, 6.872, 17.98], [1.954, 2.653, 17.835]]}, "run_times": ["melt and quench of 2 cells with the learned potential PET-MAD, 64 runs (161 atoms): 1,931 to 5,747 s each on 4 vCPUs (AMD EPYC, Intel Xeon).", "r²SCAN relaxation in VASP, 128 runs (161 atoms): 1,063 to 5,224 s each on 16 vCPUs (AMD EPYC, Intel Xeon).", "HSE06 single point in VASP, 4 runs (161 atoms): 1,303 to 2,457 s each on 16 vCPUs (AMD EPYC, Intel Xeon)."]}